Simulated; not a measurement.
{"formula": "NaPO3", "space_group": "P2_1/c", "property": "orbital make-up of the electronic states", "method": {"name": "r²SCAN, with Löwdin's projections of the states", "program": "our DFT code", "known_error": "In our tests on 61 crystals, our DFT code and VASP agreed within 0.05 eV on a centre and 1 point on a share nine times in ten, but another choice of orbitals often changes a share by 10 to 60% of itself, and typically moves a centre by 0.1 eV, or by 0.3 for an early metal's d and 0.7 for a metal's p."}, "notes": ["Our DFT code projects the states on free atoms' orbitals, made orthogonal by Löwdin's method, and our own script averages over energy, so counts and shares are approximate.", "A shell's centre is the mean energy of the middle 80% of its filled states, over all its element's atoms, and its marks are the means around their 10% and 90% points. Its count includes its share of the bonds, so a formally empty shell has one too.", "What a shell has below the lowest energy that is counted, as in the 2s bands of N, O and F, is left out, so its count can be short.", "Energies are from the valence-band top, and states are counted down to −12 eV. A shell may have gaps between its marks, so its centre is a mean and needn't be a level. Weight in a distant band can pull a mark far out, and the centre too.", "The shares of the highest filled and the lowest empty state are means over any states that are degenerate with them. Those within 0.3 eV can differ, since a flatter band nearby can outweigh that state.", "The remaining notes are on the crystal's structure and ground state.", "A real form can lie above another if it is made at high pressure or temperature. DFT can also misrank two forms, as r²SCAN puts rutile above anatase, and hcp Co above bcc.", "The gap in r²SCAN is typically 20 to 30% too narrow, by our tests."], "caution": "Some of these results are doubtful; see the notes after them.", "structure": {"cell": {"a": 6.947, "b": 6.165, "c": 13.726, "beta": 118.45}, "sites": [["Na", "4e", -0.0011, 0.1296, 0.1294], ["Na", "4e", 0.255, 0.1202, 0.493], ["P", "4e", 0.2227, 0.6364, 0.2152], ["P", "4e", 0.4275, 0.6259, 0.6093], ["O", "4e", 0.0731, 0.7071, 0.7279], ["O", "4e", 0.1259, 0.0171, 0.6198], ["O", "4e", 0.238, 0.0258, 0.0554], ["O", "4e", 0.3477, 0.5073, 0.3302], ["O", "4e", 0.4268, 0.7369, 0.7159], ["O", "4e", 0.4528, 0.7057, 0.039]], "relaxed_in": "r²SCAN", "starting_structure": "a measured one from the Crystallography Open Database"}, "values": {"filled_shells": {"P 3p": {"electrons_per_atom": 1.2, "centre_eV": -5.37, "lower_mark_eV": -9.9, "upper_mark_eV": -1.8}, "O 2p": {"electrons_per_atom": 5.0, "centre_eV": -2.59, "lower_mark_eV": -6.7, "upper_mark_eV": -0.4}}, "shares_within_0.3_eV_of_the_valence_band_top_percent": {"O 2p": 98, "P 3p": 1, "the rest": 1}, "shares_within_0.3_eV_of_the_conduction_band_bottom_percent": {"O 2p": 4, "the rest": 96}, "shares_of_the_highest_filled_state_percent": {"O 2p": 98, "the rest": 1}, "shares_of_the_lowest_empty_state_percent": {"O 2p": 2, "the rest": 98}}, "ground_state": {"method": "r²SCAN", "program": "our DFT code", "energy_above_hull_meV_per_atom": 10, "magnetic_order": "none"}, "notes_on_the_results": {"notes": ["The rest of the states lies in shells that aren't named, such as most elements' outer s, or in no orbital, as between the atoms. At the conduction-band bottom it is so large that the named shells are a poor description. Most metals' empty p shells aren't projected on, so their neighbours' counts and shares take in part of that weight.", "The remaining notes are on the crystal's structure and ground state.", "The crystal lies 10 meV per atom above another structure of this formula, one from the Materials Project in space group P-1."]}, "run_times": {"this_property": ["Our DFT code, r²SCAN single point with density of states (40 atoms, 48 k-points, 360-point k-mesh for the density of states): 93 s on 16 vCPUs (Intel Xeon)."]}}